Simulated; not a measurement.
{"formula": "C6H6AgN3O5", "space_group": "P-1", "property": "spin–orbit splittings at the band edges", "method": {"name": "r²SCAN with spin–orbit coupling", "program": "dft", "known_error": "In our tests on 11 semiconductors with no atom heavier than tellurium, r²SCAN's split-off energies were typically 5% under the measured ones (in Carrier and Wei, arXiv:cond-mat/0403409), while its gaps are usually too narrow, and its spin splittings have had only one test against measurement (Sakano et al., arXiv:1205.3005)."}, "notes": ["The bands, and so the gap, were made self-consistent with spin–orbit coupling, with no atom moved.", "The crystal has an inversion, which with time reversal keeps every level twofold, so no band's spins are split.", "Coordinates of k are in the reciprocal axes of the conventional cell.", "The remaining notes are on the crystal's structure and ground state.", "r²SCAN+rVV10 puts Cu's and Ag's filled d levels too high, so such a compound's gap is typically 0.6 to 1.1 eV too narrow, and can close."], "values": {"r²SCAN_gap_without_the_coupling_eV": 2.02, "r²SCAN_gap_with_the_coupling_eV": 1.99, "valence_top_at": "zone-boundary point k = (0.5, 0, 0.5)", "conduction_bottom_at": "zone-boundary point k = (0.5, 0.5, 0.5)", "valence_spin_splitting_meV": 0, "valence_spin_splitting_coefficient_α_eV_Å": 0, "conduction_spin_splitting_meV": 0, "conduction_spin_splitting_coefficient_α_eV_Å": 0}, "structure": {"cell": {"a": 3.407, "b": 10.457, "c": 11.298, "alpha": 80.94, "beta": 86.51, "gamma": 85.05}, "sites": [["Ag", "2i", 0.0217, 0.415, 0.1082], ["C", "2i", 0.0357, 0.0238, 0.7062], ["C", "2i", 0.0888, 1.004, 0.1758], ["C", "2i", 0.2065, 0.7525, 0.3053], ["C", "2i", 0.2717, 0.9019, 0.1216], ["C", "2i", 0.3393, 0.7775, 0.1828], ["C", "2i", 0.4467, 0.3241, 0.8814], ["O", "2i", 0.1155, 0.3638, 0.3787], ["O", "2i", 0.3384, 0.2885, 0.989], ["O", "2i", 0.3862, 0.4366, 0.8217], ["O", "2i", 0.4294, 0.1762, 0.4378], ["O", "2i", 0.4552, 0.26, 0.2497], ["N", "2i", 0.0208, 0.8545, 0.3536], ["N", "2i", 0.2497, 0.6394, 0.3768], ["N", "2i", 0.3328, 0.2677, 0.3547], ["H", "2i", 0.0469, 0.1021, 0.1284], ["H", "2i", 0.1051, 0.1641, 0.5599], ["H", "2i", 0.1216, 0.63, 0.4612], ["H", "2i", 0.1908, 0.9535, 0.6557], ["H", "2i", 0.3505, 0.5608, 0.3383], ["H", "2i", 0.3689, 0.9161, 0.0279]], "relaxed_in": "r²SCAN+rVV10", "starting_structure": "a measured one from the Crystallography Open Database"}, "ground_state": {"method": "r²SCAN+rVV10", "program": "dft", "energy_above_hull_meV_per_atom": 344, "magnetic_order": "none"}, "notes_on_the_results": {"notes": ["Without the coupling, neither edge is a threefold level that lies clear of the other bands, so no split-off energy is given."]}, "run_times": {"this_property": ["r²SCAN single point, 2 runs (42 atoms): 11 s (24 k-points) and 21 s (108 k-points) on 16 vCPUs (AMD EPYC).", "r²SCAN single point with band energies, 2 runs (42 atoms, 24 k-points): 15 s (bands at 45 k-points) and 17 s (bands at 100 k-points) on 16 vCPUs (AMD EPYC).", "r²SCAN+SOC single point with band energies (42 atoms, 24 k-points, with a search for the band edges over many further k-points): 28 s on 16 vCPUs (AMD EPYC).", "Together these used 25 vCPU-minutes."]}}